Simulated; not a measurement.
{"formula": "MnSc2S4", "space_group": "C2/m", "property": "infrared spectrum", "method": {"name": "r²SCAN, from the harmonic vibrations at Γ and the Born charges, with those charges from Berry phases, and with the electronic permittivity in HSE06", "program": "dft", "known_error": "In our tests of r²SCAN on 200 measured infrared and Raman lines of 41 crystals, half of the frequencies were within 1.6% and nine in ten within 7%, soft ones worst, but no intensity was compared with a measurement; none of those tests was on a magnet."}, "notes": ["In our tests HSE06's electronic permittivity was 5% below the measured one in MnO, and 7 to 25% below PBEsol+U's in four oxides.", "By symmetry, the optical modes are 6Ag + 3Bg, seen in Raman spectra alone; and 3Au + 6Bu, seen in infrared spectra alone.", "Only a few kinds of bond are examined in naming a mode's motion, so it may also stretch others.", "The lines are at their harmonic, transverse frequencies. Stability away from Γ wasn't calculated. Intensities are areas, averaged over directions and for a mole of the formula as it's written. A relative one has the largest as 100, and is null where symmetry forbids the line. Brackets give the direction of the field that is absorbed. Only the main shares of the kinetic energy are given.", "The remaining notes are on the crystal's structure and ground state.", "A non-collinear magnetic order, of which none was calculated, may be lower.", "r²SCAN can choose the wrong magnetic order, or give one to a crystal that really has none."], "caution": "Some of these results are doubtful; see the notes after them.", "values": {"infrared_active_lines": 9, "strongest_line_cm-1": 262, "its_intensity_km_per_mol": 1225, "total_intensity_km_per_mol": 4704, "highest_polar_longitudinal_frequency_cm-1": 415, "lines": [{"frequency_cm-1": 86, "symmetry": "Au (∥ b)", "relative_intensity": 3, "raman_active": false, "kinetic_energy": "Mn 76%, Sc 16%", "motion": "stretches Mn–S"}, {"frequency_cm-1": 141, "symmetry": "Bg", "relative_intensity": null, "raman_active": true, "kinetic_energy": "Sc 69%, S 31%"}, {"frequency_cm-1": 144, "symmetry": "Bu (⊥ b)", "relative_intensity": 0, "raman_active": false, "kinetic_energy": "Mn 75%, Sc 20%", "motion": "stretches Mn–S"}, {"frequency_cm-1": 149, "symmetry": "Ag", "relative_intensity": null, "raman_active": true, "kinetic_energy": "Sc 60%, S 40%"}, {"frequency_cm-1": 182, "symmetry": "Bu (⊥ b)", "relative_intensity": 40, "raman_active": false, "kinetic_energy": "Mn 69%, S 29%", "motion": "stretches Mn–S"}, {"frequency_cm-1": 199, "symmetry": "Au (∥ b)", "relative_intensity": 81, "raman_active": false, "kinetic_energy": "S 76%, Sc 20%", "motion": "stretches Sc–S and Mn–S"}, {"frequency_cm-1": 203, "symmetry": "Ag", "relative_intensity": null, "raman_active": true, "kinetic_energy": "S 72%, Sc 28%"}, {"frequency_cm-1": 203, "symmetry": "Bg", "relative_intensity": null, "raman_active": true, "kinetic_energy": "S 96%"}, {"frequency_cm-1": 206, "symmetry": "Bu (⊥ b)", "relative_intensity": 42, "raman_active": false, "kinetic_energy": "S 82%, Sc 16%", "motion": "stretches Sc–S"}, {"frequency_cm-1": 230, "symmetry": "Ag", "relative_intensity": null, "raman_active": true, "kinetic_energy": "S 82%, Sc 18%"}, {"frequency_cm-1": 256, "symmetry": "Bg", "relative_intensity": null, "raman_active": true, "kinetic_energy": "S 73%, Sc 27%", "motion": "stretches Sc–S"}, {"frequency_cm-1": 259, "symmetry": "Au (∥ b)", "relative_intensity": 68, "raman_active": false, "kinetic_energy": "S 68%, Sc 32%", "motion": "stretches Sc–S"}, {"frequency_cm-1": 262, "symmetry": "Ag", "relative_intensity": null, "raman_active": true, "kinetic_energy": "S 80%, Sc 20%", "motion": "stretches Sc–S"}, {"frequency_cm-1": 262, "symmetry": "Bu (⊥ b)", "relative_intensity": 100, "raman_active": false, "kinetic_energy": "S 68%, Sc 31%", "motion": "stretches Sc–S"}, {"frequency_cm-1": 308, "symmetry": "Bu (⊥ b)", "relative_intensity": 6, "raman_active": false, "kinetic_energy": "S 67%, Sc 24%"}, {"frequency_cm-1": 318, "symmetry": "Ag", "relative_intensity": null, "raman_active": true, "kinetic_energy": "Sc 54%, S 46%", "motion": "stretches Sc–S"}, {"frequency_cm-1": 333, "symmetry": "Ag", "relative_intensity": null, "raman_active": true, "kinetic_energy": "S 81%, Sc 19%"}, {"frequency_cm-1": 352, "symmetry": "Bu (⊥ b)", "relative_intensity": 45, "raman_active": false, "kinetic_energy": "S 56%, Sc 42%", "motion": "stretches Sc–S"}]}, "structure": {"cell": {"a": 13.565, "b": 3.679, "c": 6.418, "beta": 117.73}, "sites": [["Mn", "2a", 0, 0, 0], ["Sc", "4i", 0.2681, 0, 0.2779], ["S", "4i", 0.1241, 0, 0.4402], ["S", "4i", 0.3662, 0, 0.0175]], "relaxed_in": "r²SCAN", "starting_structure": "a calculated one from the Alexandria database"}, "ground_state": {"method": "r²SCAN", "program": "dft", "energy_above_hull_meV_per_atom": 35, "magnetic_order": "antiferromagnetic"}, "notes_on_the_results": {"notes": ["The second strongest line, at 199 cm⁻¹, is 81% as strong as the strongest, so a small error could make them change places.", "The Born charges, as means over directions and each element's atoms, are 2.76 for Mn, 3.68 for Sc and −2.53 for S. A line's dipole needn't follow from the mean Born charges, since their principal values run from 2.09 to 3.56 for Mn, from 2.54 to 4.25 for Sc and from −2.97 to −1.58 for S.", "The remaining notes are on the crystal's structure and ground state.", "The crystal lies 35 meV per atom above another structure of this formula, a measured one (COD 1532031) in space group Fd-3m.", "Without a U, the gap in r²SCAN of a compound with moments on an open d shell can be several times too narrow."]}, "run_times": {"this_property": ["r²SCAN finite-difference Γ-point phonons with their ground state (14 atoms, 84 k-points, spin-polarised): 3.8 min on 16 vCPUs (Intel Xeon).", "r²SCAN single point with Berry-phase polarisation, 15 runs (14 atoms, 180 k-points, spin-polarised): 11 to 92 s each on 16 vCPUs, summing to 10 min.", "HSE06 single point (14 atoms, 30 k-points, spin-polarised): 27 s on 16 vCPUs (Intel Xeon).", "HSE06 DFPT permittivity and Born charges with their ground state (14 atoms, 30 k-points, further k-points of its own for the field's response, spin-polarised): 6.5 min on 32 vCPUs (Intel Xeon).", "Together these used 7.4 vCPU-hours."]}}